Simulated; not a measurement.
{"formula": "Sc3Zr8", "space_group": "C2/m", "property": "relaxed structure and formation energy", "method": {"name": "r²SCAN", "program": "dft", "known_error": "On alloys and other crystals with few anions or none in our tests, it missed measured formation enthalpies by 0.05 eV per atom and volumes by 1.5% on average. Its competing phases and elements may have used any of our builds. Put on one zero, their energies agreed within 0.13 meV per atom in nine of ten, but about one magnetic run in fifty ended in another state."}, "notes": ["A learned potential took the relaxation's first steps, and DFT finished it. No distortion of lower symmetry was looked for, except any that an order of spins or orbitals brings, so the crystal may be unstable against one.", "The hull is built from a list of measured and predicted phases of these elements, in the same method. Most of those were relaxed by a learned potential and then loosely by DFT, which in a few left the potential's cell as it was.", "In our tests the cohesive energies of 22 transition metals missed by 0.4 eV per atom on average, and a compound carries its elements' errors in proportion.", "The states at the Fermi level are averaged over about 0.1 eV.", "A label such as Sc1 counts that element's sites, in the structure's order.", "The formation energy is relative to hcp Sc (ferromagnetic in r²SCAN, unlike the real metal; the moments lower that metal by about 40 meV per Sc atom) and ω-Zr (lower in r²SCAN than its usual form).", "Our list of phases has no other structure of this formula, so none was compared."], "structure": {"cell": {"a": 10.195, "b": 4.526, "c": 11.59, "beta": 105.13}, "sites": [["Sc", "2a", 0, 0, 0], ["Sc", "4i", 0.0913, 0, 0.6379], ["Zr", "4i", 0.1811, 0, 0.2728], ["Zr", "4i", 0.2719, 0, 0.9091], ["Zr", "4i", 0.3606, 0, 0.5451], ["Zr", "4i", 0.4553, 0, 0.1806]], "relaxed_in": "r²SCAN", "before_relaxation": {"source": "a calculated one from the Alexandria database", "space_group": "C2/m", "cell": {"a": 10.102, "b": 4.53, "c": 11.588, "beta": 105.5}, "sites": [["Sc", "2a", 0, 0, 0], ["Sc", "4i", 0.091, 0, 0.6376], ["Zr", "4i", 0.1821, 0, 0.2732], ["Zr", "4i", 0.2728, 0, 0.9095], ["Zr", "4i", 0.3625, 0, 0.5453], ["Zr", "4i", 0.4551, 0, 0.1809]]}}, "values": {"formation_energy_eV_per_atom": 0.061, "energy_above_hull_meV_per_atom": 77, "cohesive_energy_eV_per_atom": 5.18, "band_gap_eV": 0.0, "states_at_fermi_level_per_eV_per_atom": 1.51, "unenhanced_sommerfeld_coefficient_mJ_per_K2_per_mol_of_atoms": 3.55, "density_g_per_cm3": 5.56, "volume_Å3_per_atom": 23.46, "magnetic_order": "none", "dimensions_of_bonding": 3, "is_polar": false, "nearest_neighbours_Å": {"Zr–Zr": 3.17, "Sc–Zr": 3.19}, "neighbours": {"Sc1": "12 Zr (4 at 3.19, 2 at 3.21 and 6 at 3.22 Å) [cuboctahedron]", "Sc2": "11 Zr at 3.20 to 3.24 Å and 1 Sc at 3.25 Å [cuboctahedron]", "Zr1": "8 Zr (2 at 3.20, 5 at 3.21 and 1 at 3.24 Å) and 4 Sc (3 at 3.21 and 1 at 3.22 Å) [cuboctahedron]", "Zr2": "4 Sc (1 at 3.20, 1 at 3.21 and 2 at 3.22 Å) and 8 Zr (2 at 3.20 and 6 at 3.21 Å) [cuboctahedron]", "Zr3": "7 Zr at 3.17 to 3.27 Å and 5 Sc (1 at 3.20, 2 at 3.23 and 2 at 3.24 Å) [cuboctahedron]", "Zr4": "4 Sc (2 at 3.19 and 2 at 3.21 Å) and 8 Zr (6 at 3.21 and 2 at 3.24 Å) [cuboctahedron]"}, "lowest_mixture_of_other_formulas": [{"formula": "ScZr8", "space_group": "P6/mmm", "share_of_atoms": 0.818, "formation_energy_eV_per_atom": -0.02, "structure_is_by_analogy": true}, {"formula": "Sc", "share_of_atoms": 0.182}], "energy_above_that_mixture_meV_per_atom": 77}, "notes_on_the_results": {"notes": ["The relaxed crystal is itself among the listed phases, one from Alexandria.", "No lower state came from starting with parallel or opposed spins."]}, "run_times": {"relaxation_and_ground_state": ["The learned potential PET-MAD, first guess at the structure, which DFT may not use (11 atoms): 13 s on 4 vCPUs (AMD EPYC).", "r²SCAN single point, 2 runs (11 atoms): 13 s (120 k-points, light settings) and 22 s (36 k-points, spin-polarised) on 4 vCPUs (AMD EPYC).", "r²SCAN single point, 19 runs (11 atoms): from 8 s to 16 s (both of those: 120 k-points, spin-polarised, light settings) on 16 vCPUs (AMD EPYC), summing to 4.0 min.", "r²SCAN relaxation (11 atoms, 180 k-points, 5 steps): 18 s on 16 vCPUs (AMD EPYC).", "r²SCAN single point with band energies (11 atoms, 180 k-points, bands at 264 k-points): 21 s on 16 vCPUs (AMD EPYC).", "Together these used 77 vCPU-minutes."]}}